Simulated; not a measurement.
{"formula": "Ta4Pd", "space_group": "Fmmm", "property": "relaxed structure and formation energy", "method": {"name": "r²SCAN", "program": "dft", "known_error": "On alloys and other crystals with few anions or none in our tests, it missed measured formation enthalpies by 0.05 eV per atom and volumes by 1.5% on average. Its competing phases and elements may have used any of our builds. Put on one zero, their energies agreed within 0.13 meV per atom in nine of ten, but about one magnetic run in fifty ended in another state."}, "notes": ["A learned potential took the relaxation's first steps, and DFT finished it. No distortion of lower symmetry was looked for, except any that an order of spins or orbitals brings, so the crystal may be unstable against one.", "The values with spin–orbit coupling rest on a further run, with no atom moved. All the others leave it out.", "The hull is built from a list of measured and predicted phases of these elements, in the same method. Most of those were relaxed by a learned potential and then loosely by DFT, which in a few left the potential's cell as it was.", "In our tests the cohesive energies of 22 transition metals missed by 0.4 eV per atom on average, and a compound carries its elements' errors in proportion.", "The states at the Fermi level are averaged over about 0.1 eV.", "A label such as Ta1 counts that element's sites, in the structure's order.", "The formation energy is relative to bcc Ta and fcc Pd (ferromagnetic in r²SCAN, unlike the real metal; the moments lower that metal by about 10 meV per Pd atom).", "Our list of phases has no other structure of this formula, so none was compared."], "values": {"formation_energy_eV_per_atom": -0.12, "energy_above_hull_meV_per_atom": 44, "cohesive_energy_eV_per_atom": 7.31, "band_gap_eV": 0.0, "states_at_fermi_level_per_eV_per_atom": 0.95, "unenhanced_sommerfeld_coefficient_mJ_per_K2_per_mol_of_atoms": 2.25, "density_g_per_cm3": 15.91, "volume_Å3_per_atom": 17.33, "magnetic_order": "none", "formation_energy_with_spin_orbit_eV_per_atom": -0.121, "band_gap_with_spin_orbit_eV": 0.0, "states_at_fermi_level_with_spin_orbit_per_eV_per_atom": 0.97, "dimensions_of_bonding": 3, "is_polar": false, "nearest_neighbours_Å": {"Ta–Pd": 2.74, "Ta–Ta": 2.84}, "neighbours": {"Ta1": "14 Ta at 2.84 to 3.42 Å", "Ta2": "4 Pd (2 at 2.74 and 2 at 3.12 Å) and 10 Ta (6 at 2.84, 2 at 3.21 and 2 at 3.42 Å)", "Pd": "8 Ta (4 at 2.74 and 4 at 3.12 Å) and 4 Pd at 2.84 Å"}, "lowest_mixture_of_other_formulas": [{"formula": "Ta8Pd", "space_group": "I4/mmm", "share_of_atoms": 0.6, "formation_energy_eV_per_atom": -0.096, "structure_is_by_analogy": true}, {"formula": "Ta2Pd", "space_group": "P4/nmm", "share_of_atoms": 0.4, "formation_energy_eV_per_atom": -0.267, "structure_is_from": "OQMD"}], "energy_above_that_mixture_meV_per_atom": 44}, "structure": {"cell": {"a": 3.418, "b": 4.541, "c": 22.327}, "sites": [["Ta", "8i", 0, 0, 0.1975], ["Ta", "8i", 0, 0, 0.404], ["Pd", "4a", 0, 0, 0]], "relaxed_in": "r²SCAN", "before_relaxation": {"source": "a calculated one, made by putting other elements into a structure from the Materials Project or the Crystallography Open Database and relaxing it with the learned potential PET-OMat", "space_group": "Fmmm", "cell": {"a": 3.435, "b": 4.527, "c": 22.601}, "sites": [["Ta", "8i", 0, 0, 0.1974], ["Ta", "8i", 0, 0, 0.4033], ["Pd", "4a", 0, 0, 0]]}}, "notes_on_the_results": {"notes": ["The relaxed crystal is itself among the listed phases, one built by analogy with a form of Nb₄Pd.", "No lower state came from starting with parallel or opposed spins."]}, "run_times": {"relaxation_and_ground_state": ["The learned potential PET-MAD, first guess at the structure, which DFT may not use (5 atoms): 12 s on 4 vCPUs (AMD EPYC).", "r²SCAN single point, 18 runs: from 4 s (5 atoms, 400 k-points, light settings) to 24 s (5 atoms, 1,152 k-points) on 4 vCPUs, summing to 4.0 min.", "r²SCAN relaxation (5 atoms, 495 k-points, 8 steps): 26 s on 4 vCPUs (Intel Xeon).", "r²SCAN single point with band energies (5 atoms, 513 k-points, bands at 447 k-points): 25 s on 4 vCPUs (Intel Xeon 6975P-C).", "r²SCAN single point with density of states (5 atoms, 200 k-points, 1,600-point k-mesh for the density of states): 8 s on 4 vCPUs (AMD EPYC 9R45).", "r²SCAN+SOC single point with density of states (5 atoms, 200 k-points, 1,600-point k-mesh for the density of states): 54 s on 4 vCPUs (Intel Xeon Platinum 8375C).", "Together these used 24 vCPU-minutes."]}}